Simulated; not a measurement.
{"film": "amorphous In–Ga–Zn oxide (In:Ga:Zn = 1:4:1)", "defect": "an oxygen vacancy", "method": "Plane-wave PAW DFT in VASP 6.6.1, with the potentials In_d, Ga_d_GW, Zn, O and H, at 450 eV, in a periodic amorphous cell of about 72 metal atoms, made self-consistent at the one k-point (¼, ¼, ¼). Each run begins with a rough one in PBEsol, which in a charged cell gives a BRMIX warning, as it starts from neutral atoms. Every run is a single point at a structure that r²SCAN relaxed in our DFT code, in a cell that a learned potential had quenched. A defect's structure is a minimum from a search about one site. It needn't be the lowest there, nor its charge the stable one. The cell has one defect for about 100 O, and a uniform background cancels any charge. Its O are matched to the perfect film's by the least movement, which also names any vacant site, and a distance from the defect is from the nearest of that site and its H. r²SCAN and LAK are meta-GGAs, and HSE06 is a screened hybrid. A quadrupole coupling, as NMR sees it, is C_Q = eQV_zz/h, where V_zz is the largest principal value in size of the electric field gradient at the nucleus, with the atoms at rest and no spin. η is that tensor's asymmetry, from 0 to 1, and near 1 the sign of C_Q means little. Q is 2.85783 for ²H, −25.58 for ¹⁷O, 772 for ¹¹⁵In, 107 for ⁷¹Ga and 122 for ⁶⁷Zn, in mb (Pyykkö, Mol. Phys. 116, 1328, 2018), the last good to 8%. The cores are frozen, so their polarisation is left out. The atoms described are any H, any hydroxyl's O, the nearest metal to any H on metal and, where electrons are trapped, the nearby metal or pair of metals whose spheres gain most s electrons in r²SCAN. Beside an H, those must also match the metals that hold the electrons in our DFT code. If that leaves no O or no metal, the most changed one is added, which is that within 4 Å whose 1s level the defect moves most, up or down. In, Ga and Zn count as bonded to O within 2.65, 2.35 and 2.5 Å, and to H within 2.45, 2.2 and 2.25, and H to O within 1.3. Sites with no such form, which can be most of them, give no value. Two sites that lead to one form count once, and a quantity is over those that have it in all its methods.", "film's_making": "The film is modelled by 8 cubic, periodic and stoichiometric cells of 174 atoms, with no surface and no hydrogen of their own. A learned potential cooled each from a melt, at 10 K/ps from 1,900 to 700 K, at no pressure. r²SCAN relaxed the cells to zero pressure, though a cube keeps a shear stress of about 1 GPa, and aged them: it put a vacancy (neutral, and +2) or a proton at each O, or a hydride beside each metal atom, relaxed, undid that and relaxed again, and kept any form that was over 0.04 eV lower with no O–O or metal–metal bond. A wider search can still find lower ones. A sputtered or ALD film isn't made so, and its structure may differ.", "known_errors": "Against PySCF's r²SCAN with all electrons in 11 small molecules, the gradients at In, Ga and Zn were on average 10 to 12% too small with the usual potentials, and 2 to 4% with semicore ones, which free the next s and p shells. With either they were about 4% too small at O, and 3% too large at H. In four cells of amorphous InGaZnO₄, semicore potentials raised In's by 10%, Ga's by 9% and Zn's by 4%. No value here is corrected for that. In five defects' cells with the usual potentials, a cutoff of 600 eV or four k-points moved an element's in r²SCAN by under 1% on average. No larger cell was tried, and no second code has repeated a film.", "lab_check": "Against seven measured couplings of Zn, Ga and O in crystalline oxides and hydroxides, r²SCAN's median miss was 20%, which misses our bar of 15%, LAK's 20% and HSE06's 18%. r²SCAN's were 20 to 26% too small at three Ga, 43% at the one Zn, and up to 17% too large at three O. With semicore potentials, which we tried afterwards, its median miss was 18%. We found none at In or H, or in a film.", "summary_of": "Quadrupole couplings", "density_g/cm³": 5.53, "cells": 8, "the size of ¹¹⁵In's C_Q at a metal with a share of the trapped electrons at charge 0, in MHz": {"values": 10, "how_many_of_those_are_of_a_form_that": {"leaves a lasting rearrangement of the film": 3, "is shallow in r²SCAN, and may ionise in a larger cell": 1}, "mean": {"r²SCAN": 263, "LAK": 268, "HSE06": 279}, "standard_deviation": {"r²SCAN": 125, "LAK": 128, "HSE06": 134}, "least": {"r²SCAN": 93, "LAK": 102, "HSE06": 103}, "most": {"r²SCAN": 483, "LAK": 489, "HSE06": 511}}, "the size of ¹¹⁵In's C_Q at the most changed metal within 4 Å at charge +2, in MHz": {"values": 5, "how_many_of_those_are_of_a_form_that": {"leaves a lasting rearrangement of the film": 1}, "mean": {"r²SCAN": 284, "LAK": 280, "HSE06": 301}, "standard_deviation": {"r²SCAN": 69, "LAK": 67, "HSE06": 74}, "least": {"r²SCAN": 171, "LAK": 169, "HSE06": 180}, "most": {"r²SCAN": 348, "LAK": 344, "HSE06": 369}}, "the size of ¹⁷O's C_Q at the most changed O within 4 Å at charge +2, in MHz": {"values": 34, "how_many_of_those_are_of_a_form_that": {"leaves a lasting rearrangement of the film": 18, "lies over another that a wider search found at its site": 3}, "mean": {"r²SCAN": 4.8, "LAK": 4.52, "HSE06": 4.96}, "standard_deviation": {"r²SCAN": 1.33, "LAK": 1.24, "HSE06": 1.36}, "most": {"r²SCAN": 7.49, "LAK": 7.1, "HSE06": 7.67}, "mean_by_the_atom's_neighbours,_or_for_a_hydroxyl's_H_by_its_O's": {"Ga2Zn (4 values)": {"r²SCAN": 5.46, "LAK": 5.19, "HSE06": 5.59}, "Ga3 (11 values)": {"r²SCAN": 5.49, "LAK": 5.17, "HSE06": 5.66}, "GaZn2 (3 values)": {"r²SCAN": 4.3, "LAK": 4.06, "HSE06": 4.45}, "In2Ga2 (3 values)": {"r²SCAN": 2.79, "LAK": 2.7, "HSE06": 2.84}, "InGa2 (5 values)": {"r²SCAN": 5.1, "LAK": 4.8, "HSE06": 5.29}, "InGaZn (3 values)": {"r²SCAN": 5.51, "LAK": 5.08, "HSE06": 5.73}}}, "the size of ¹⁷O's C_Q at the most changed O within 4 Å at charge 0, in MHz": {"values": 32, "how_many_of_those_are_of_a_form_that": {"leaves a lasting rearrangement of the film": 6, "is shallow in r²SCAN, and may ionise in a larger cell": 1}, "mean": {"r²SCAN": 4.46, "LAK": 4.22, "HSE06": 4.62}, "standard_deviation": {"r²SCAN": 1.44, "LAK": 1.35, "HSE06": 1.48}, "least": {"r²SCAN": 0.92, "LAK": 0.85, "HSE06": 0.96}, "most": {"r²SCAN": 7.12, "LAK": 6.75, "HSE06": 7.29}, "mean_by_the_atom's_neighbours,_or_for_a_hydroxyl's_H_by_its_O's": {"Ga3 (8 values)": {"r²SCAN": 5.04, "LAK": 4.76, "HSE06": 5.2}, "InGa2 (8 values)": {"r²SCAN": 5.04, "LAK": 4.75, "HSE06": 5.22}, "InGaZn (3 values)": {"r²SCAN": 5.11, "LAK": 4.76, "HSE06": 5.3}}}, "the size of ⁶⁷Zn's C_Q at a metal with a share of the trapped electrons at charge 0, in MHz": {"values": 4, "how_many_of_those_are_of_a_form_that": {"leaves a lasting rearrangement of the film": 1}, "mean": {"r²SCAN": 26.3, "LAK": 26.9, "HSE06": 27.2}, "standard_deviation": {"r²SCAN": 14.3, "LAK": 14.5, "HSE06": 14.7}, "least": {"r²SCAN": 14.3, "LAK": 14.6, "HSE06": 14.9}, "most": {"r²SCAN": 43.2, "LAK": 44.1, "HSE06": 44.4}}, "the size of ⁶⁷Zn's C_Q at the most changed metal within 4 Å at charge +2, in MHz": {"values": 8, "how_many_of_those_are_of_a_form_that": {"leaves a lasting rearrangement of the film": 6, "lies over another that a wider search found at its site": 2}, "mean": {"r²SCAN": 34.4, "LAK": 35.0, "HSE06": 34.8}, "standard_deviation": {"r²SCAN": 14.4, "LAK": 14.6, "HSE06": 14.4}, "least": {"r²SCAN": 10.9, "LAK": 11.2, "HSE06": 11.2}, "most": {"r²SCAN": 50.5, "LAK": 51.5, "HSE06": 50.6}}, "the size of ⁷¹Ga's C_Q at a metal with a share of the trapped electrons at charge 0, in MHz": {"values": 44, "how_many_of_those_are_of_a_form_that": {"leaves a lasting rearrangement of the film": 6}, "mean": {"r²SCAN": 20.9, "LAK": 21.9, "HSE06": 21.8}, "standard_deviation": {"r²SCAN": 6.6, "LAK": 6.6, "HSE06": 6.7}, "least": {"r²SCAN": 6.1, "LAK": 6.9, "HSE06": 6.3}, "most": {"r²SCAN": 35.5, "LAK": 36.0, "HSE06": 36.1}, "mean_by_the_atom's_neighbours,_or_for_a_hydroxyl's_H_by_its_O's": {"3 O (34 values)": {"r²SCAN": 22.8, "LAK": 23.8, "HSE06": 23.7}, "4 O (10 values)": {"r²SCAN": 14.2, "LAK": 15.4, "HSE06": 15.1}}}, "the size of ⁷¹Ga's C_Q at the most changed metal within 4 Å at charge +2, in MHz": {"values": 21, "how_many_of_those_are_of_a_form_that": {"leaves a lasting rearrangement of the film": 11, "lies over another that a wider search found at its site": 1}, "mean": {"r²SCAN": 24.7, "LAK": 24.8, "HSE06": 25.6}, "standard_deviation": {"r²SCAN": 14.2, "LAK": 14.2, "HSE06": 14.6}, "least": {"r²SCAN": 5.3, "LAK": 5.3, "HSE06": 5.7}, "most": {"r²SCAN": 62.4, "LAK": 62.4, "HSE06": 64.6}, "mean_by_the_atom's_neighbours,_or_for_a_hydroxyl's_H_by_its_O's": {"4 O (16 values)": {"r²SCAN": 24.6, "LAK": 24.6, "HSE06": 25.5}, "5 O (4 values)": {"r²SCAN": 15.8, "LAK": 15.9, "HSE06": 16.4}}}}